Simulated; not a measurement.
{"formula": "MgFeCrO4", "space_group": "Imma", "property": "surface energy and band edges", "of": {"face": "(1 0 1)", "termination": "half a plane of Fe, with Mg at 0.61 Å beneath it as cut"}, "method": {"name": "r²SCAN+U (U = 2.5 eV on Fe and 1 eV on Cr) on a slab, with HSE06 for the band edges that are marked so", "program": "dft", "known_error": "Magnets with a gap are untested, and on ten faces of other crystals ionisation energies were on average 0.8 eV too low in r²SCAN and 0.4 eV off in HSE06, and up to 1.7 and 1.1 too low. No slab in those tests had a U."}, "notes": ["The slab was started in the crystal's magnetic order, and no other was tried at the face.", "The band edges are the crystal's own, and leave out the face's states in the gap.", "The moments are sizes, for each element's outermost atoms, however deep those lie. Each is within a sphere whose radius is about 0.4 of its atom's shortest bond, so a change in that bond at the face changes the value by that alone.", "The cut leaves half of one plane on each side, and a face that ends in a whole plane can have very different values.", "The cut breaks 9.8 Fe–O (2.03 to 2.04 Å) and 6.5 Mg–O (1.98 Å) bonds per nm², for the two new faces together.", "With a U, the d or f electrons at a face may have several states, and no other was sought.", "The slab is bare and stoichiometric. A learned potential (PET-OMat) chose its cut and starting positions, from which r²SCAN+U relaxed it, with its middle held. A reconstruction may have been missed.", "The remaining notes are on the crystal's structure and ground state.", "In our tests on oxides, the gap in r²SCAN with a U missed measured ones by 0.5 eV on average, and was about as often too wide as too narrow.", "r²SCAN+U can choose the wrong magnetic order, or give one to a crystal that really has none."], "values": {"surface_energy_J_per_m2": 1.82, "ionisation_energy_eV": 3.94, "electron_affinity_eV": 2.3, "ionisation_energy_hse06_eV": 4.74, "electron_affinity_hse06_eV": 2.0, "gap_at_face_eV": 0.66, "empty_surface_states_below_conduction_bottom_eV": 0.98, "tensile_surface_stress_averaged_over_directions_N_per_m": -1.1, "outer_atoms_move_out_from_slab_middle_A": {"Fe": -0.19}, "moment_within_spheres_of_topmost_atoms_μB": {"Fe": 3.21, "Cr": {"least": 1.73, "greatest": 2.4}}, "their_moment_within_spheres_in_the_crystal_μB": {"Fe": 4.01, "Cr": 2.45}}, "structure": {"cell": {"a": 5.944, "b": 5.956, "c": 8.386}, "sites": [["Mg", "4e", 0, 0.25, 0.6267], ["Fe", "4c", 0.25, 0.25, 0.25], ["Cr", "4a", 0, 0, 0], ["O", "8h", 0, 0.0192, 0.2378], ["O", "8i", 0.2257, 0.25, 0.0076]], "relaxed_in": "r²SCAN+U (U = 2.5 eV on Fe and 1 eV on Cr)", "starting_structure": "a calculated one from the Materials Project", "slab": {"atoms": 140, "thickness_A": 24.2, "surface_cell": {"a": 5.94, "b": 10.31, "gamma": 90.2}}}, "ground_state": {"method": "r²SCAN+U", "program": "dft", "energy_above_hull_meV_per_atom": 21, "magnetic_order": "ferrimagnetic"}, "run_times": {"this_property": ["The learned potential PET-OMat, first guess at the structure, which DFT may not use (14 atoms): 8 s on 4 vCPUs (AMD EPYC).", "The learned potential PET-OMat, screening and relaxations of candidate slabs, 3 runs (at most 96 atoms): from 3.1 min (1 face) to 9.8 min (12 faces) on 16 vCPUs (AMD EPYC), summing to 16 min.", "r²SCAN+U single point, 17 runs (spin-polarised): from 88 s (84 atoms, 4 k-points, cell with vacuum) to 38 min (140 atoms, 50 k-points, cell with vacuum) on 16 vCPUs (Intel Xeon), summing to 2.2 h.", "r²SCAN+U single point, 3 runs (14 atoms, spin-polarised): from 20 s (80 k-points) to 12 min (1,600 k-points) on 4 vCPUs (Intel Xeon), summing to 13 min.", "r²SCAN+U single point (140 atoms, 50 k-points, spin-polarised, cell with vacuum): 80 min on 32 vCPUs (Intel Xeon).", "r²SCAN+U single point, 3 runs (28 atoms, spin-polarised): from 16 s (54 k-points) to 95 s (105 k-points) on 4 vCPUs, summing to 2.5 min.", "r²SCAN+U single point, 5 runs (spin-polarised): from 17 s (28 atoms, 48 k-points) to 2.3 min (84 atoms, 8 k-points, cell with vacuum) on 16 vCPUs (AMD EPYC), summing to 7.2 min.", "r²SCAN+U single point (14 atoms, 1,400 k-points, spin-polarised): 5 s on one H100 GPU.", "r²SCAN+U relaxation in a fixed cell, 3 runs (84 atoms, spin-polarised, cell with vacuum): from 75 s (4 k-points, 5 steps) to 1.9 min (6 k-points, 5 steps) on 16 vCPUs (AMD EPYC), summing to 4.5 min.", "r²SCAN+U relaxation in a fixed cell (84 atoms, 6 k-points, spin-polarised, cell with vacuum, 5 steps): 7 s on one H100 GPU.", "r²SCAN+U relaxation in a fixed cell, 4 runs (140 atoms, spin-polarised, cell with vacuum): from 3.3 min (4 k-points, 4 steps) to 12 min (12 k-points, 6 steps) on 16 vCPUs (Intel Xeon), summing to 26 min.", "r²SCAN+U single point with band energies, 4 runs (140 atoms, spin-polarised, cell with vacuum): from 8.8 min (9 k-points, bands at 16 k-points) to 18 min (8 k-points, bands at 22 k-points) on 16 vCPUs (Intel Xeon), summing to 52 min.", "r²SCAN+U single point with band energies (14 atoms, 48 k-points, bands at 1 k-point, spin-polarised): 13 s on 4 vCPUs (Intel Xeon).", "HSE06 single point with band energies (14 atoms, 48 k-points, bands at 1 k-point, spin-polarised): 46 s on 16 vCPUs (Intel Xeon).", "HSE06 single point, 4 runs (84 atoms, spin-polarised, cell with vacuum): from 6.7 min (4 k-points) to 18 min (6 k-points) on 16 vCPUs (Intel Xeon), summing to 54 min.", "Together these used 122 vCPU-hours and 12 s of an H100.", "These runs were for 6 cuts of its faces together."]}}